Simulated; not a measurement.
{"formula": "KHg2(SO3)Cl3", "space_group": "Cmc2_1", "property": "effective masses", "method": {"name": "r²SCAN+rVV10 without spin–orbit coupling or phonons, as the bare bands' conductivity masses, averaged over each edge's carriers at 300 K", "program": "The DFT code and BoltzTraP2 26.3.1", "known_error": "We have no test on bands as narrow as its holes', whose masses depend strongly on the functional, and whose real carriers often hop as small polarons, while in our tests the electrons' masses of 12 semiconductors were 8% off HSE06's."}, "notes": ["The layers lie in the ac plane.", "By the lengths of its bonds it only just counts as layered, so the mass within its layers needn't be that of separate sheets.", "A carrier's mass is the harmonic mean over directions.", "The distance to the next band is the least at one k-point, among the states within 0.1 eV of the edge.", "Values are capped at 50 mₑ. A heavier mass is only rough, and the interpolation's noise can make it far too light.", "Coordinates of k are in the reciprocal axes of the conventional cell.", "The remaining notes are on the crystal's structure and ground state.", "The gap in r²SCAN+rVV10 is typically 20 to 30% too narrow, by our tests."], "values": {"electron_mass_mₑ": 1.4, "electron_masses_by_direction_mₑ": {"along c": 0.94, "along a": 0.95, "along b": 15}, "electron_mass_within_layers_mₑ": 0.95, "electron_density_of_states_mass_mₑ": 1.7, "effective_density_of_conduction_states_at_300_K_per_cm3": 5.4e+19, "conduction_bottom_at": "Γ", "distance_to_the_next_conduction_band_eV": 0.53, "hole_mass_mₑ": 4.2, "hole_masses_by_direction_mₑ": {"along a": 2.9, "along c": 2.9, "along b": "over 50"}, "hole_mass_within_layers_mₑ": 2.9, "hole_density_of_states_mass_mₑ": 8.3, "effective_density_of_valence_states_at_300_K_per_cm3": 6e+20, "valence_top_at": "zone-boundary point k = (0.5, 0.5, 0.5)", "distance_to_the_next_valence_band_eV": 0.0}, "structure": {"cell": {"a": 5.812, "b": 21.421, "c": 6.776}, "sites": [["K", "4a", 0, 0.2359, 0], ["Hg", "4a", 0, 0.06, 0.4668], ["Hg", "4a", 0, 0.4001, 0.3641], ["S", "4a", 0, 0.1682, 0.5502], ["Cl", "4a", 0, 0.0522, 0.9426], ["Cl", "4a", 0, 0.3448, 0.6578], ["Cl", "4a", 0, 0.4645, 0.0849], ["O", "4a", 0, 0.2073, 0.3743], ["O", "8b", 0.2092, 0.1775, 0.671]], "relaxed_in": "r²SCAN+rVV10", "starting_structure": "a calculated one from the Materials Project"}, "ground_state": {"method": "r²SCAN+rVV10", "program": "dft", "energy_above_hull_meV_per_atom": 55, "magnetic_order": "none"}, "notes_on_the_results": {"notes": ["Holes, whose edge lies at the zone-boundary point k = (0.5, 0.5, 0.5): 2.85 mₑ along a, 2.88 along c and 59 along b, with a harmonic mean of 4.19. Within the layers the mass runs from 2.85 mₑ along a to 2.88 along c, with a harmonic mean of 2.86. Their density-of-states mass, with all bands and valleys, is 8.31 mₑ. Two bands meet at the edge."]}, "run_times": {"this_property": ["r²SCAN+rVV10 single point with band energies, 5 runs (20 atoms, 24 k-points): from 15 s (bands at 34 k-points) to 61 s (bands at 320 k-points) on 16 vCPUs (AMD EPYC), summing to 3.6 min.", "r²SCAN+rVV10 single point with band energies (20 atoms, 24 k-points, bands at 1 k-point): 25 s on 4 vCPUs (AMD EPYC).", "BoltzTraP2, band interpolation and Boltzmann transport (20 atoms, 5 bands, 322 irreducible k-points): 4 s on 4 vCPUs (Intel Xeon).", "Together these used 60 vCPU-minutes."]}}